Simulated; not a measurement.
{"formula": "SmCoH6", "space_group": "R-3m", "property": "effective masses", "method": {"name": "r²SCAN without spin–orbit coupling or phonons, as the bare bands' conductivity masses, averaged over each edge's carriers at 300 K", "program": "Our DFT code and BoltzTraP2 26.3.1"}, "notes": ["A carrier's mass is the harmonic mean over directions.", "The distance to the next band is the least at one k-point, among the states within 0.1 eV of the edge.", "Real 4f levels, which are left out, can lie within the gap, and then take the place of a band edge.", "Spin–orbit coupling splits a degenerate valence top, and can make the holes' density-of-states mass lighter.", "Coordinates of k are in the reciprocal axes of the conventional cell.", "The remaining notes are on the crystal's structure and ground state.", "Sm is calculated as trivalent, with its 4f electrons held in the core, so their moment and levels are left out. Its PAW file is pslibrary's, regenerated with an added f projector that was set by agreement with VASP.", "Sm's empty 4f level may really lie below the conduction band, and narrow the gap.", "The gap in r²SCAN is usually too narrow, unless a real 4f level lies inside it."], "caution": "Some of these results are doubtful; see the notes after them.", "structure": {"cell": {"a": 4.376, "c": 11.156}, "sites": [["Sm", "3a", 0, 0, 0], ["Co", "3b", 0, 0, 0.5], ["H", "18h", 0.1671, 0.8329, 0.2407]], "relaxed_in": "r²SCAN", "starting_structure": "a calculated one from the Alexandria database"}, "values": {"electron_mass_mₑ": 0.67, "electron_masses_by_direction_mₑ": {"in the ab plane": 0.66, "along c": 0.69}, "electron_density_of_states_mass_mₑ": 2.2, "effective_density_of_conduction_states_at_300_K_per_cm3": 8.4e+19, "conduction_bottom_at": "zone-boundary point k = (0, 0.5, 1)", "distance_to_the_next_conduction_band_eV": 2.61, "hole_mass_mₑ": 5.0, "hole_masses_by_direction_mₑ": {"in the ab plane": 4.9, "along c": 5.1}, "hole_density_of_states_mass_mₑ": 11, "effective_density_of_valence_states_at_300_K_per_cm3": 9.5e+20, "valence_top_at": "Γ", "distance_to_the_next_valence_band_eV": 0.0}, "ground_state": {"method": "r²SCAN", "program": "our DFT code", "energy_above_hull_meV_per_atom": 0, "magnetic_order_without_4f_moments": "none"}, "notes_on_the_results": {"notes": ["Two bands meet at the valence top, to within 5 meV."], "on_the_method": {"known_error": "We have no test on bands as narrow as its holes', whose masses depend strongly on the functional, and whose real carriers often hop as small polarons."}}, "run_times": {"this_property": ["Our DFT code, r²SCAN single point with band energies, 5 runs (8 atoms, 162 k-points): from 11 s (bands at 295 k-points) to 15 s (bands at 320 k-points) on 4 vCPUs (Intel Xeon), summing to 64 s.", "BoltzTraP2, band interpolation and Boltzmann transport (8 atoms, 4 bands, 624 irreducible k-points): 8 s on 4 vCPUs (AMD EPYC).", "Together these used 4.8 vCPU-minutes."]}}